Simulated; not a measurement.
{"formula": "RbLiUBr6", "space_group": "P-31c", "property": "magnetic ordering temperature, exchange couplings and magnons", "method": {"name": "r²SCAN+U (U = 1 eV on uranium) fit to collinear orders' energies, with a classical Monte Carlo", "program": "The DFT code and UppASD 6.0.2", "known_error": "Our tests had too few crystals with such spins to give its error."}, "notes": ["These values belong to the calculated collinear order, which may well not be the real one, and another order would have others.", "The couplings are from the energies of collinear orders, with the relaxed crystal held. 9 runs were made, in cells of up to 36 atoms. The k-meshes have 8 to 32 points.", "The Curie–Weiss temperature is much rougher than an ordering temperature, and can have the wrong sign where couplings compete.", "With the same couplings, quantum spins S would have mean-field and Curie–Weiss temperatures (S + 1)/S times as large as these classical ones.", "With a U the couplings and magnons may still be too strong. Classical spins order too low, which can hide that in the temperature.", "The remaining notes are on the crystal's structure and ground state.", "The ground state's moments on uranium are the spins alone, without the orbital moments that spin–orbit coupling brings. The real moments on uranium, and their order, may be quite different, or they may vanish.", "In our tests on UO₂, CeO₂ and CeF₃, the gap in r²SCAN+U was about 1 to 3 eV too narrow (against the measured gaps in Chen and Kaltsoyannis, J. Phys. Chem. C 126, 11426, 2022; Lukens et al., Chemical Science, 2023; and Itoh et al., Journal of Luminescence, 2009).", "With spin–orbit coupling a gap in r²SCAN+U is usually too narrow, so it needn't be nearer the real one than the gap without.", "r²SCAN+U can choose the wrong magnetic order, or give one to a crystal that really has none."], "caution": "Some of these results are doubtful; see the notes after them.", "structure": {"cell": {"a": 7.144, "c": 15.426}, "sites": [["Rb", "2b", 0, 0, 0], ["Li", "2c", "1/3", "2/3", 0.25], ["U", "2d", "2/3", "1/3", 0.25], ["Br", "12i", -0.0017, 0.3658, 0.6453]], "relaxed_in": "r²SCAN+U (U = 1 eV on uranium)", "starting_structure": "a calculated one from the Alexandria database"}, "values": {"curie_temperature_K": null}, "ground_state": {"method": "r²SCAN+U", "program": "dft", "energy_above_hull_meV_per_atom": 16, "magnetic_order": "ferromagnetic", "kind_of_order_is_decided_in_this_method": false}, "notes_on_the_results": {"notes": ["Because of the f moments of U, none of the figures below is given as a value.", "They are fitted to E = −Σ J e·e over pairs of unit vectors, so a positive J favours parallel spins. There are 2 couplings, out to 8.7 Å, which take in those of longer bonds. Of the couplings, 1 is too small to tell from none, and taken as none. The fit misses the energies by 0.00 meV per spin, where those energies span 0.07 meV per spin. The spins are U 2.0 μB, by the orders' net moments. Spin–orbit coupling is left out, and the functional describes the f moments of U badly, so what follows may be far from the truth.", "The chief couplings in meV, each with the first atom's number of such neighbours: U–U +0.02 (6 at 7.14 Å).", "All of one atom's couplings add up to: U +0.10 meV.", "In the model this order is stable against every small turn, so no spiral, canting or other order lies lower.", "In a classical Monte Carlo (UppASD) it orders at 0.18 K, against 0.37 K in mean field. In one direction its order has next to no stiffness, since its layers or chains are hardly coupled or since couplings cancel, and a lone layer or chain of such spins never quite orders. So the Monte Carlo's figure is only an estimate: the temperature at which the order spreads across the finite sample that was simulated, or across one of its layers. Whether and where the real crystal orders would depend on its anisotropy and on quantum fluctuations, which are left out. The Curie–Weiss temperature is +0.37 K for these classical spins.", "Magnons, by UppASD's linear spin-wave theory without anisotropy: their band is 0.14 meV wide, and some spins twist almost freely, at least in one direction, so no stiffness is given for the long waves.", "The remaining notes are on the crystal's structure and ground state.", "The magnetic order is undecided, since the lowest states are too close to rank with confidence. The spins lie 7.1 Å or more apart and hardly couple, so they would be paramagnetic at all but the lowest temperatures."]}, "run_times": {"this_property": ["r²SCAN+U single point, 2 runs (18 atoms, 32 k-points, spin-polarised): 1.8 to 2.7 min each on 4 vCPUs (Intel Xeon).", "r²SCAN+U single point, 7 runs (36 atoms, spin-polarised): from 22 s (16 k-points) to 1.9 min (8 k-points) on 16 vCPUs, summing to 6.4 min.", "UppASD, classical Heisenberg Monte Carlo temperature scan with the model's ground state and spin waves (2 spins and 6 couplings per cell, supercells of some thousands of spins): 19 s on 16 vCPUs (Intel Xeon).", "Together these used 2.1 vCPU-hours."]}}